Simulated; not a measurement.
{"formula": "C24H28B2CaN16O2", "space_group": "P-1", "property": "surface energy and band edges", "of": {"face": "(0 1 1)", "termination": "H (out of C2H2N), with CHN (out of C3H3N) at 0.91 Å, half a plane of C2N2 at 1.40 Å, C2H2 (out of C3H3N) at 1.94 Å, H at 2.26 Å, H at 2.36 Å, C2H2 at 2.64 Å, C2HN (out of C2H2N) at 2.89 Å and N at 3.02 Å beneath it as cut"}, "method": {"name": "r²SCAN+rVV10 on a slab, with HSE06 for the band edges that are marked so", "program": "dft", "known_error": "In our tests on ten faces, ionisation energies were on average 0.4 eV off in HSE06 and 0.8 in r²SCAN, and up to 1.1 and 1.7 too low (MgO), and seven faces' affinities 0.3 and 0.4 eV off on average, and up to 0.9 and 1.2; the surface energy is untested."}, "notes": ["The band edges are the crystal's own, and leave out the face's states in the gap.", "Layers, chains or molecules can stay where the learned potential left them, with forces under the limit, so the outer atoms' moves are unsure.", "The cut isn't flat, but goes round some atoms.", "The slab is bare and stoichiometric. A learned potential (PET-OMat) chose its cut and starting positions, from which r²SCAN+rVV10 relaxed it, with its middle held. A reconstruction may have been missed.", "The remaining notes are on the crystal's structure and ground state.", "The gap in r²SCAN+rVV10 is typically 20 to 30% too narrow, by our tests."], "structure": {"cell": {"a": 9.203, "b": 9.581, "c": 10.217, "alpha": 94.24, "beta": 107.75, "gamma": 117.26}, "sites": [["Ca", "1a", 0, 0, 0], ["B", "2i", 0.2664, 0.6263, 0.3531], ["C", "2i", 0.0096, 0.1835, 0.3107], ["C", "2i", 0.0502, 0.439, 0.8071], ["C", "2i", 0.0602, 0.3374, 0.3753], ["C", "2i", 0.117, 0.3548, 0.8815], ["C", "2i", 0.1652, 0.7991, 0.2084], ["C", "2i", 0.21, 0.3465, 0.2436], ["C", "2i", 0.2944, 0.2286, 0.6655], ["C", "2i", 0.3212, 0.8466, 0.5574], ["C", "2i", 0.3705, 0.6559, 0.6249], ["C", "2i", 0.3858, 0.8782, 0.7023], ["C", "2i", 0.3976, 0.2597, 0.587], ["C", "2i", 0.4455, 0.7038, 0.1912], ["O", "2i", 0.29, 0.1386, 0.0167], ["N", "2i", 0.0192, 0.7949, 0.1284], ["N", "2i", 0.1047, 0.1902, 0.2281], ["N", "2i", 0.1315, 0.6601, 0.2502], ["N", "2i", 0.1891, 0.4419, 0.3321], ["N", "2i", 0.3102, 0.7028, 0.5078], ["N", "2i", 0.3941, 0.2515, 0.8047], ["N", "2i", 0.4168, 0.7582, 0.7439], ["N", "2i", 0.4355, 0.6976, 0.3206], ["H", "2i", 0.016, 0.3807, 0.4468], ["H", "2i", 0.089, 0.9304, 0.6825], ["H", "2i", 0.1157, 0.5585, 0.7906], ["H", "2i", 0.1564, 0.1928, 0.631], ["H", "2i", 0.2534, 0.3909, 0.9388], ["H", "2i", 0.2807, 0.9115, 0.4868], ["H", "2i", 0.3015, 0.3943, 0.1912], ["H", "2i", 0.2976, 0.9007, 0.2385], ["H", "2i", 0.3255, 0.1809, 0.9387], ["H", "2i", 0.333, 0.6747, 0.0968], ["H", "2i", 0.3666, 0.2538, 0.4753], ["H", "2i", 0.3776, 0.5462, 0.6185], ["H", "2i", 0.4022, 0.1825, 0.1004], ["H", "2i", 0.408, 0.9771, 0.7787]], "relaxed_in": "r²SCAN+rVV10", "starting_structure": "a measured one from the Crystallography Open Database", "slab": {"atoms": 219, "thickness_A": 16.6, "surface_cell": {"a": 9.2, "b": 14.51, "gamma": 95.0}}}, "values": {"surface_energy_J_per_m2": 0.26, "ionisation_energy_eV": 6.58, "electron_affinity_eV": 1.99, "ionisation_energy_hse06_eV": 7.02, "electron_affinity_hse06_eV": 1.56, "gap_at_face_eV": 3.79, "filled_surface_states_above_valence_top_eV": 0.8, "tensile_surface_stress_averaged_over_directions_N_per_m": 0.3, "outer_atoms_move_out_from_slab_middle_A": {"H": 0.08}}, "ground_state": {"method": "r²SCAN+rVV10", "program": "dft", "energy_above_hull_meV_per_atom": 175, "magnetic_order": "none"}, "notes_on_the_results": {"notes": ["The cut breaks 1.5 Ca–N (2.46 Å) bonds per nm², besides 1.5 H···N (1.74 Å) hydrogen bonds, for the two new faces together."]}, "run_times": {"this_property": ["The learned potential PET-OMat, first guess at the structure, which DFT may not use (73 atoms): 29 s on 4 vCPUs (Intel Xeon).", "The learned potential PET-OMat, screening and relaxations of candidate slabs, 6 runs: from 6 s (at most 128 atoms) to 11 min (at most 200 atoms, 9 faces) on 16 vCPUs, summing to 23 min.", "r²SCAN+rVV10 relaxation in a fixed cell, 6 runs (4 k-points, cell with vacuum): from 94 s (146 atoms, 8 steps) to 5.2 min (219 atoms, 14 steps) on 16 vCPUs (Intel Xeon), summing to 18 min.", "r²SCAN+rVV10 single point, 12 runs: from 16 s (73 atoms, 24 k-points) to 1.9 min (219 atoms, 6 k-points, cell with vacuum) on 16 vCPUs (Intel Xeon), summing to 12 min.", "r²SCAN+rVV10 single point with band energies, 5 runs: from 12 s (73 atoms, 8 k-points, bands at 1 k-point) to 4.4 min (219 atoms, 6 k-points, bands at 14 k-points, cell with vacuum) on 16 vCPUs, summing to 10 min.", "HSE06 single point with band energies (73 atoms, 8 k-points, bands at 1 k-point): 36 s on 32 vCPUs (Intel Xeon).", "HSE06 single point, 3 runs (146 atoms, cell with vacuum): from 2.4 min to 4.1 min (both of those: 2 k-points) on 16 vCPUs (Intel Xeon), summing to 10 min.", "Together these used 20 vCPU-hours.", "These runs were for 3 cuts of its faces together."]}}